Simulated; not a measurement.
{"step": "CH3N(C)CH2CCH2* + O* → CH3N(C)CH2CCH* + OH*", "face": "Ni(111)", "about": "Part of a network of reactions for the thermal atomic layer deposition of Ni on itself. The slab was cut from the crystal at rev-vdW-DF2's lattice (a = 3.497 Å), and is 6.1 Å thick, with its lowest 50% of atoms held. It's a magnet in rev-vdW-DF2, with up to 0.7 μB on an atom, and the learned potentials that proposed its structures take no spin. In rev-vdW-DF2's tests of this slab with Cl, CO and an adatom, a finer k-mesh than the energies' moved an energy of adsorption by up to 0.01 eV (0.8%), a wider cell (where the site was the same) by 0.007 eV (0.4%), and more held layers by 0.01 eV (0.6%), where the percentages are of those energies' mean size. r²SCAN+rVV10 makes the clean slab a stronger magnet than rev-vdW-DF2 does (0.81 μB an atom against 0.65), and can stand apart on it: counted from CH₄ and H₂, it puts a C atom 0.48 eV higher, against at most 0.13 on the pure metals without spin.", "method": "Plane-wave PAW DFT in our DFT code. rev-vdW-DF2 made the structures and vibrations, from starts that learned potentials proposed, and r²SCAN+rVV10, optB88-vdW and RPBE are single points on those structures. optB88-vdW is close kin to rev-vdW-DF2, so their agreement shows little, and RPBE has no dispersion, so it binds large fragments too weakly. A star marks what is adsorbed. Each fragment is alone in its cell on a clean face, where a film that grows is crowded and rough. Energies are electronic, with no zero-point energy unless they say so. The slab is Ni64, with its lowest 32 atoms held, in a cell of 0.85 nm² by 22.5 Å, with a dipole correction. Its k-mesh is 2×2 shifted for structures and 3×3 shifted for energies, which are extrapolated from a Gaussian smearing of 0.2 eV. Each energy had a search for lower electronic states. rev-vdW-DF2's also tested for a magnet, and the other methods have spin only where it found one. Wavenumbers are with the slab held still, so by the reduced mass the stretch of a bond to one of its atoms is too low, by up to about half where that atom is much the lighter. Reactants and products are each at their lowest found, and apart, from runs that aren't among those timed here. Atoms count as bonded within 1.22 times the sum of their covalent radii plus 0.1 Å, and hollows of different stacking aren't told apart.", "search": "The learned potential PET-MAD began 18 scans and 40 guesses with the bonds half made, and refined the lowest, which it also tried at 24 other places. Another learned potential climbed from 32 copies of the lowest tops. DFT tried 3 of the lowest paths, and a lower one may exist. Moves between sites and conformers are taken to be faster than the step. One calculator jumped between all these structures, which is the likely cause of any warning on its trajectory's energy.", "known_errors": ["Against 15 barriers of small molecules on Ru, Rh, Ir and NiAl, derived from measurements (three are those of functionals that match molecular beams, one of them RPBE), the mean absolute error was 0.41 eV (46% of the mean size) in rev-vdW-DF2, 0.50 (55%) in r²SCAN+rVV10, 0.35 (39%) in optB88-vdW and 0.16 (18%) in RPBE. On average rev-vdW-DF2 put the 7 from the gas 0.56 eV (77%) too low, the 5 splittings on the surface 0.29 eV (31%) too low and the 3 recombinations 0.28 eV (22%) too high. In rev-vdW-DF2, 29 differences between them of over 0.2 eV (0.87 on average) were 58% off, and 86% had the right sign. So rev-vdW-DF2 missed our pass mark (0.2 eV and 25%, with differences under 50% off and 85% right in sign). RPBE met it. Trends between faces are barely tested. No measured case had a halogen, a precursor or a large ligand, or was on Mo or a silicide.", "A random 162 steps were searched again on PET-MAD alone, about three times as hard and from another seed. In rev-vdW-DF2 its top was over 0.1 eV lower (about 14% of a typical barrier) in 24, and that much higher in 11. Only 10 of the lower ones were converged saddles that lead to the products, and those were at most 0.5 eV lower.", "As a test of the program alone, VASP made r²SCAN+rVV10 single points on the same structures for 1099 steps of smaller fragments without spin. Its barriers differed from our DFT code's by a mean 0.004 eV (0.6% of their mean size), and by at most 0.03."], "outcome": "The top is a saddle that was converged on DFT's forces, with a negative curvature along its mode. DFT relaxations from its two sides gave the structures before and after it. Those could stop at 0.05 eV/Å, so either may be a shelf and no true minimum.", "top_above_the_reactants_eV": {"rev-vdW-DF2": 0.9, "r²SCAN+rVV10": 0.88, "optB88-vdW": 0.93, "RPBE": 0.93, "range": "0.05 eV, 5% of their mean size (0.05 eV without RPBE)"}, "reaction_energy_eV": {"rev-vdW-DF2": -0.54, "r²SCAN+rVV10": -0.72, "optB88-vdW": -0.5, "RPBE": -0.5, "range": "0.22 eV, 39% of their mean size (0.22 eV without RPBE)", "signs": "agree"}, "rates": {"about": "By transition-state theory, at kT/h over the highest in free energy of the top and the two sides, with no tunnelling, diffusion or count of equivalent paths. Where two fragments meet, a constant is per site, and is to be multiplied by both coverages. The adsorbate's atoms vibrate harmonically on a rigid slab, with imaginary modes and those under 50 cm⁻¹ raised to that, which understates the entropy of what is loosely bound.", "°C": [200, 300, 400], "forward": {"rev-vdW-DF2_zero_point_change_to_the_top_eV": -0.12, "rev-vdW-DF2_prefactor_over_the_top_at_300_°C_per_s": "9.7e+12", "log10_rate_constant_per_s": {"rev-vdW-DF2": [4.7, 6.2, 7.3], "r²SCAN+rVV10": [4.9, 6.3, 7.4], "optB88-vdW": [4.4, 5.9, 7.0], "RPBE": [4.3, 5.9, 7.0], "range": [0.6, 0.4, 0.4], "range_without_RPBE": [0.5, 0.4, 0.4]}}, "backward": {"rev-vdW-DF2_zero_point_change_to_the_top_eV": -0.13, "rev-vdW-DF2_prefactor_over_the_top_at_300_°C_per_s": "6.2e+12", "log10_rate_constant_per_s": {"rev-vdW-DF2": [-1.1, 1.3, 3.0], "r²SCAN+rVV10": [-2.9, -0.1, 1.8], "optB88-vdW": [-1.0, 1.4, 3.1], "RPBE": [-1.1, 1.3, 3.0], "range": [1.9, 1.5, 1.3], "range_without_RPBE": [1.9, 1.5, 1.3]}}}, "in_rev-vdW-DF2": {"apart": {"CH3N(C)CH2CCH2*": "C to 3 Ni; C to 2 Ni (×2); H to 1 Ni", "O*": "O to 3 Ni", "CH3N(C)CH2CCH*": "C to 3 Ni (×3)", "OH*": "O to 3 Ni"}, "along_the_path": {"before": {"eV_against_the_top_on_the_structures_mesh": -0.65, "parting_C11–H13_Å": 1.1, "forming_H13–O14_Å": 2.38, "bonded": "C to 3 Ni; C to 2 Ni; C to 1 Ni; O to 3 Ni"}, "top": {"eV_against_the_top_on_the_structures_mesh": 0.0, "parting_C11–H13_Å": 1.39, "forming_H13–O14_Å": 1.31, "bonded": "C to 3 Ni; C to 2 Ni (×2); H to 1 Ni; O to 3 Ni"}, "after": {"eV_against_the_top_on_the_structures_mesh": -1.01, "parting_C11–H13_Å": 2.74, "forming_H13–O14_Å": 0.98, "bonded": "C to 3 Ni (×3); O to 2 Ni"}}, "at_the_top": {"bonds_to_the_slab_Å": {"C1–Ni(s)": [1.84, 1.85, 1.9], "C10–Ni(s)": [1.9, 2.06], "C11–Ni(s)": [2.04, 2.04], "H13–Ni(s)": [1.76], "O14–Ni(s)": [1.86, 1.89, 2.08]}, "own_bonds_Å": {"C1–N2": 1.34, "N2–C3": 1.46, "N2–C7": 1.47, "C7–C10": 1.51, "C10–C11": 1.41, "C11–H13": 1.39}, "bader_charge_e": -1.32, "bader_charges_e": {"C1": 0.12, "N2": -1.1, "C3": 0.34, "C7": 0.34, "C10": -0.26, "C11": -0.38, "O14": -0.94}, "work_function_eV": {"clean": 5.33, "with_it": 3.91}, "d_band_centre_of_the_bonded_atoms_when_clean_eV": -1.46, "moment_of_the_cell_μB": {"clean": 41.45, "with_it": 38.68}, "largest_move_of_a_slab_atom_Å": 0.15, "wavenumbers_cm-1": "1468i 53 115 134 148 224 233 249 299 357 371 381 408 418 458 502 572 657 746 877 903 932 1012 1065 1083 1089 1162 1190 1222 1271 1371 1377 1391 1422 1430 1488 2867 2914 2919 2953 2979 3044", "structure_Å": "C1 0.00 0.00 1.21; N2 0.41 0.10 2.48; C3 -0.51 -0.03 3.60; H4 -0.31 0.76 4.34; H5 -1.53 0.07 3.22; H6 -0.40 -1.02 4.08; C7 1.85 0.14 2.78; H8 2.15 -0.83 3.21; H9 2.01 0.92 3.55; C10 2.74 0.45 1.60; C11 4.14 0.49 1.71; H12 4.68 0.03 2.55; H13 4.55 1.82 1.72; O14 4.82 3.04 1.32; Ni(s) -1.32 -0.67 0.12; Ni(s) 1.19 -0.69 -0.02; Ni(s) -0.08 1.49 0.04; Ni(s) 3.63 -0.70 0.15; Ni(s) 2.35 1.48 0.05; Ni(s) 4.92 1.40 0.05; Ni(s) 6.14 3.63 0.10; Ni(s) 3.58 3.66 0.07"}}, "run_times": ["a search for a fragment's poses with the learned potential PET-MAD (77 atoms): 559 s on 16 vCPUs (Intel Xeon).", "a search for a step's saddles with the learned potential PET-MAD (78 atoms): 2,659 s on 16 vCPUs (Intel Xeon).", "rev-vdW-DF2 search for a saddle and its ends in our DFT code, with the learned potential PET-MAD choosing the steps (78 atoms): 2,937 s on 16 vCPUs (Intel Xeon).", "rev-vdW-DF2 relaxation of a slab in our DFT code (64 atoms): 78 s on 16 vCPUs (AMD EPYC).", "rev-vdW-DF2 single point on a slab in our DFT code, with a search for lower electronic states, 3 runs (64 to 78 atoms): 145 to 195 s each on 16 vCPUs (AMD EPYC, Intel Xeon).", "r²SCAN+rVV10 single point on a slab in our DFT code, with a search for lower electronic states, 2 runs (64 to 78 atoms): 550 to 1,155 s each on 16 vCPUs (Intel Xeon).", "optB88-vdW single point on a slab in our DFT code, with a search for lower electronic states, 2 runs (64 to 78 atoms): 158 to 601 s each on 16 vCPUs (AMD EPYC, Intel Xeon).", "RPBE single point on a slab in our DFT code, with a search for lower electronic states, 2 runs (64 to 78 atoms): 198 to 316 s each on 16 vCPUs (AMD EPYC, Intel Xeon).", "searches for saddles and their ends with a learned potential, and not DFT (78 atoms): 18 s on one shared H100.", "rev-vdW-DF2 force constants of an adsorbate by finite differences in our DFT code, 3 runs (78 atoms): 512 to 715 s each on 16 vCPUs (AMD EPYC)."]}